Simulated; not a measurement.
{"formula": "CrF2", "space_group": "P2_1/c", "property": "electric field gradients and quadrupole couplings", "method": {"name": "r²SCAN+U (U = 1 eV on Cr)", "program": "dft", "known_error": "In our tests on 74 crystals, none a known magnet or with a U, 83 quadrupole couplings lay typically 10% from the measured ones, but small ones can be far off, and in four salts with nearly degenerate d orbitals Fe's Mössbauer splittings were mostly 1.6 to 3 times too large."}, "notes": ["The gradients are for atoms at rest. Vzz is the tensor's principal value of largest size. A coupling is the size of eQVzz/h, for the isotope's tabulated quadrupole moment Q (Stone, IAEA, INDC(NDS)-0833, 2021).", "The gradients are those of the magnetic state, whose order, uneven filling of the orbitals or slight distortion can give a site a gradient or an asymmetry that the structure's symmetry forbids. Where it makes a site's atoms differ, the largest is given. An NQR line leaves out the hyperfine field of that order, which would split it.", "The remaining notes are on the crystal's structure and ground state.", "In our tests on five chlorides and bromides, the gap in r²SCAN with a U was up to 1.5 eV too narrow. We have tested no fluoride, whose gap may be several eV too narrow.", "r²SCAN+U can choose the wrong magnetic order, or give one to a crystal that really has none."], "caution": "Some of these results are doubtful; see the notes after them.", "values": {"sites": {"Cr": {"Vzz_1e21_V_per_m2": -3.27, "asymmetry": 0.04, "Vzz_axis": "at 88° to its shortest bond (to F)", "isotope": "53Cr", "quadrupole_coupling_size_MHz": 11.9, "highest_NQR_line_MHz": 5.93}, "F": {"Vzz_1e21_V_per_m2": 6.87, "asymmetry": 0.94}}}, "structure": {"cell": {"a": 3.57, "b": 4.679, "c": 5.533, "beta": 122.04}, "sites": [["Cr", "2a", 0, 0, 0], ["F", "4e", 0.2473, 0.1969, 0.7949]], "relaxed_in": "r²SCAN+U (U = 1 eV on Cr)", "starting_structure": "a measured one from the Crystallography Open Database"}, "ground_state": {"method": "r²SCAN+U", "program": "dft", "energy_above_hull_meV_per_atom": 14, "magnetic_order": "ferromagnetic"}, "notes_on_the_results": {"notes": ["Among the atoms of Cr, Vzz lies along 2 different directions.", "By Löwdin's projections, Cr's d orbitals hold 4.39 electrons, and dxy + dx²−y² − (dxz + dyz)/2 − dz² is −0.66, with z along the axis of Vzz. These counts move charge from anions to cations, so they compare only between sites with like neighbours, and to about 0.03 electron. A positive imbalance makes Vzz more positive, but uneven p orbitals, which aren't counted, often outweigh it.", "Where the asymmetry is near 1, Vzz's sign and axis say little.", "The remaining notes are on the crystal's structure and ground state.", "The lowest calculated mixture of competing phases rests on the fitted energy of Cr, with which that metal's compounds are usually off by 0.1 eV for each of its atoms, and seldom by over 0.3. Alloys and other metal-rich compounds of Cr are left out in r²SCAN+U, and one of them might lower the mixture.", "The electrons with a U may settle in several states, and this is the lowest that a search found in this cell."]}, "run_times": {"this_property": ["r²SCAN+U single point with electric field gradients (6 atoms, 512 k-points, spin-polarised): 21 s on 4 vCPUs (AMD EPYC).", "r²SCAN+U single point (6 atoms, 512 k-points, spin-polarised): 28 s on 4 vCPUs (AMD EPYC).", "Together these used 3.3 vCPU-minutes."]}}